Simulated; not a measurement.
{"formula": "LaPt4Sn2", "space_group": "I4/mcm", "property": "optical response and colour of a metal", "method": {"name": "r²SCAN", "program": "dft", "known_error": "In our tests on 21 metals, its reflectance near 633 nm missed the measured one by 4 percentage points in the median, but by 19 to 28 in copper, TiN and AuAl₂, and in an earlier test by 38 in VN."}, "notes": ["The spectrum is that of independent particles, without local fields or spin–orbit coupling. The free electrons' damping isn't calculated, but taken as 0.1 eV. The transitions between bands are smeared by 0.1 eV, and their lifetimes, which would smooth peaks and dips, are left out.", "A reflectance is a flat surface's at normal incidence, and the colour is that of its mirror reflection in daylight. They and ε are means over polarisations. The film is free-standing and has that mean ε, and the sunlight is AM1.5G. The sphere is far smaller than the wavelength, and a value for a range is a mean over photon energy.", "r²SCAN misplaces the f levels of La, so the transitions from or to them are unreliable.", "The lowest plasmon is taken as the first energy at which ε₁ rises through zero with an ε₂ under 2, or under 5 if that zero is sharp. The strongest peak of energy loss can lie far higher. Over 8 eV ε₁ often grazes zero, so the plasmon can be many eV wide, and another zero could have counted. Its energy hasn't been tested against measurement."], "structure": {"cell": {"a": 7.921, "c": 9.059}, "sites": [["La", "4a", 0, 0, 0.25], ["Pt", "16l", 0.1424, 0.6424, 0.158], ["Sn", "8h", 0.3433, 0.8433, 0]], "relaxed_in": "r²SCAN", "starting_structure": "a guess, made by putting other elements into another crystal's structure, and relaxing or resizing it with learned potentials"}, "values": {"unscreened_plasma_energy_of_free_electrons_eV": 3.93, "least_unscreened_plasma_energy_over_polarisations_eV": 3.63, "polarisation_of_plasmon_and_onset": "along c", "lowest_plasmon_eV": 11.47, "interband_onset_eV": null, "reflectance_percent": {"450 nm": 50, "550 nm": 51, "633 nm": 53, "650 nm": 53}, "permittivity_at_633_nm": {"ε1": 5.7, "ε2": 23}, "interband_ε2": {"0.5 eV": 35, "0.75 eV": 29, "1 eV": 25, "1.25 eV": 19, "1.5 eV": 16, "2 eV": 23, "3 eV": 15, "5 eV": 10}, "colour_CIELAB": {"L*": 77, "a*": 2, "b*": 1, "C*": 2}, "sunlight_absorbed_by_an_opaque_piece_percent": 47, "daylight_through_a_10_nm_film_percent": 22, "width_of_hyperbolic_range_eV": 0.0, "absorption_of_a_small_sphere_in_water_um2_per_um3": {"400 to 700 nm": 13, "700 to 1350 nm": 6.1}, "mean_interband_ε2_from_800_to_2500_nm": 24}, "ground_state": {"method": "r²SCAN", "program": "dft", "energy_above_hull_meV_per_atom": 97, "magnetic_order": "none"}, "notes_on_the_results": {"notes": ["The free electrons' plasma energy is 3.93 eV (3.6 across c and 4.5 along c). The plasmon is given for light polarised along c, where the crystal conducts best. That polarisation's ε₁ first rises through zero at 1.23 eV, but with an ε₂ of 17 that is too damped to count as a plasmon. The lowest zero that is sharp, or has little loss, is the plasmon at 11.47 eV.", "Up to 8 eV, the mean ε₂ of the transitions between bands has a local peak of 23 at 2.0 eV. For light polarised along c, the ε₂ of the transitions between bands is already over 1 at 0.3 eV, the lowest energy that is looked at, so no onset is given. A clear window, in which it stays under 1 just above the plasmon, is looked for only where the plasmon lies under 5 eV.", "At 633 nm, depending on the polarisation, it reflects 51% across c and 57% along c, a contrast of 6 points.", "Between 0.5 and 5 eV, a small sphere of it in water absorbs with its most prominent peak at 1.35 eV, where its cross-section for each volume is 7.6 μm² per μm³ and ε is 3.6 + 15i for the polarisation that absorbs most. By 5 eV that cross-section has risen further, to 44. The sphere's plasmon needs ε₁ near −3.5 and a small ε₂.", "From 2.25 eV to 4.39 eV, ε₁ is negative for one polarisation and positive for another, and that is the widest of several such stretches. But to count as hyperbolic it has to be larger in size than ε₂ in both, and no such range is 0.05 eV wide. Within that stretch it comes nearest at 2.68 eV, where ε is 3.8 + 15i across c and −5.3 + 21i along c."]}, "run_times": {"this_property": ["r²SCAN single point with independent-particle optics (14 atoms, 6×6×6 k-mesh, 259 bands, k·p interpolation between the k-points): 5.5 min on 4 vCPUs (Intel Xeon)."]}}